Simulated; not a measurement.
{"formula": "CuPdP2O7", "space_group": "C2/c", "property": "orbital make-up of the electronic states", "method": {"name": "r²SCAN+U (U = 3 eV on Cu), with Löwdin's projections of the states", "program": "our DFT code", "known_error": "In our tests on eleven compounds of Cr to Ni, VASP's U, which acts on other orbitals than our DFT code's, gave the d states 1 to 9 points more of the valence edge, in one made the lowest empty state another band's, and moved the d states' centre up by up to 0.4 eV and the anion's p down by up to 0.6 in the five where those were compared, while another choice of orbitals often changes a share by 10 to 60% of itself."}, "notes": ["Our DFT code projects the states on free atoms' orbitals, made orthogonal by Löwdin's method, and our own script averages over energy, so counts and shares are approximate.", "A shell's centre is the mean energy of the middle 80% of its filled states, over all its element's atoms, and its marks are the means around their 10% and 90% points. Its count includes its share of the bonds, so a formally empty shell has one too.", "What a shell has below the lowest energy that is counted, as in the 2s bands of N, O and F, is left out, so its count can be short.", "Energies are from the valence-band top, and states are counted down to −12 eV. A shell may have gaps between its marks, so its centre is a mean and needn't be a level. Weight in a distant band can pull a mark far out, and the centre too.", "The U lowers the filled states of the shell that it acts on and raises the empty ones, so these figures depend on its size.", "The shares of the highest filled and the lowest empty state are means over any states that are degenerate with them. Those within 0.3 eV can differ, since a flatter band nearby can outweigh that state.", "The rest of the states lies in shells that aren't named, such as most elements' outer s, or in no orbital, as between the atoms. Most metals' empty p shells aren't projected on, so their neighbours' counts and shares take in part of that weight.", "The remaining notes are on the crystal's structure and ground state.", "In our tests on ten oxides and oxychlorides of divalent Cu, the gap in r²SCAN with a U missed measured ones by 0.4 eV on average, and was from 1.0 too narrow to 0.4 too wide.", "r²SCAN+U can choose the wrong magnetic order, or give one to a crystal that really has none.", "Where Cu is beyond divalent, the gap and the moments can be false: r²SCAN with a U gave both to LaCuO₃, whose films are paramagnetic metals (Wang et al., arXiv:2504.07369, 2025)."], "caution": "The crystal's structure or ground state is in some doubt; see the notes after the results.", "values": {"filled_shells": {"Cu 3d": {"electrons_per_atom": 9.2, "centre_eV": -4.07, "lower_mark_eV": -6.4, "upper_mark_eV": -2.4}, "Pd 4d": {"electrons_per_atom": 8.6, "centre_eV": -1.36, "lower_mark_eV": -5.4, "upper_mark_eV": -0.2}, "P 3p": {"electrons_per_atom": 1.1, "centre_eV": -6.6, "lower_mark_eV": -9.7, "upper_mark_eV": -3.1}, "O 2p": {"electrons_per_atom": 5.0, "centre_eV": -4.35, "lower_mark_eV": -8.1, "upper_mark_eV": -1.7}}, "shares_within_0.3_eV_of_the_valence_band_top_percent": {"Pd 4d": 69, "O 2p": 26, "P 3p": 1, "the rest": 5}, "shares_within_0.3_eV_of_the_conduction_band_bottom_percent": {"Cu 3d": 59, "O 2p": 19, "Pd 4d": 12, "P 3p": 2, "the rest": 9}, "shares_of_the_highest_filled_state_percent": {"Pd 4d": 68, "O 2p": 24, "Cu 3d": 1, "the rest": 7}, "shares_of_the_lowest_empty_state_percent": {"Cu 3d": 54, "Pd 4d": 18, "O 2p": 14, "P 3p": 3, "the rest": 10}, "other_spins_edge_below_the_valence_band_top_eV": 0.02, "other_spins_edge_above_the_conduction_band_bottom_eV": 0.56, "top_and_bottom_have_opposite_spins": true}, "structure": {"cell": {"a": 12.959, "b": 5.145, "c": 8.156, "beta": 99.4}, "sites": [["Cu", "4c", 0.25, 0.25, 0], ["Pd", "4a", 0, 0, 0], ["P", "8f", 0.1114, 0.3716, 0.2657], ["O", "4e", 0, 0.5137, 0.25], ["O", "8f", 0.1126, 0.265, 0.0872], ["O", "8f", 0.1154, 0.159, 0.3957], ["O", "8f", 0.1941, 0.4238, 0.8006]], "relaxed_in": "r²SCAN+U (U = 3 eV on Cu)", "starting_structure": "a guess, made by putting other elements into another crystal's structure, and relaxing or resizing it with learned potentials"}, "ground_state": {"method": "r²SCAN+U", "program": "our DFT code", "energy_above_hull_meV_per_atom": 0, "magnetic_order": "ferromagnetic", "kind_of_order_is_decided_in_this_method": false}, "notes_on_the_results": {"notes": ["The remaining notes are on the crystal's structure and ground state.", "The magnetic order is undecided, since the lowest states are too close to rank with confidence.", "The gap depends on the order: in r²SCAN+U and on the same k-points, another state, with opposed spins and no net moment, has a gap that is 0.16 eV wider.", "The electrons with a U may settle in several states, and this is the lowest that a search found in this cell."]}, "run_times": {"this_property": ["Our DFT code, r²SCAN+U single point with density of states (22 atoms, 108 k-points, 1,008-point k-mesh for the density of states, spin-polarised): 99 s on 16 vCPUs (AMD EPYC)."]}}